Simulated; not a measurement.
{"fragment": "MoOF", "formula": "MoOF", "face": "Mo(111)", "about": "Part of a network of reactions for the thermal atomic layer deposition of Mo on itself. The slab was cut from the crystal at rev-vdW-DF2's lattice (a = 3.149 Å), and is 9.7 Å thick, with its lowest 50% of atoms held. In rev-vdW-DF2 its surface energy is 8% above that of the lowest face that was tried, (110). In rev-vdW-DF2's tests of this slab with Cl, CO and an adatom, a finer k-mesh than the energies' moved an energy of adsorption by up to 0.03 eV (1.5%), a wider cell (where the site was the same) by 0.010 eV (0.6%), and more held layers by 0.06 eV (3.7%), where the percentages are of those energies' mean size.", "method": "Plane-wave PAW DFT. rev-vdW-DF2 made the structures and vibrations, from starts that learned potentials proposed, and r²SCAN+rVV10, optB88-vdW and RPBE are single points on those structures. optB88-vdW is close kin to rev-vdW-DF2, so their agreement shows little, and RPBE has no dispersion, so it binds large fragments too weakly. A star marks what is adsorbed. Each fragment is alone in its cell on a clean face, where a film that grows is crowded and rough. Energies are electronic, with no zero-point energy unless they say so. The slab is Mo84, with its lowest 42 atoms held, in a cell of 1.20 nm² by 25 Å, with a dipole correction. Its k-mesh is 2×2 shifted for structures and 3×3 shifted for energies, which are extrapolated from a Gaussian smearing of 0.2 eV. Each energy had a search for lower electronic states. rev-vdW-DF2's also tested for a magnet, and the other methods have spin only where it found one. Free molecules and solids were relaxed in rev-vdW-DF2 too, in cells and meshes of their own, and each method has one cutoff for them and the slab. Atoms count as bonded within 1.22 times the sum of their covalent radii plus 0.1 Å, and hollows of different stacking aren't told apart. Wavenumbers are with the slab held still, so by the reduced mass the stretch of a bond to one of its atoms is too low, by up to about half where that atom is much the lighter.", "search": "The learned potential PET-MAD relaxed 112 starts, which were made by docking it at random sites. It then tried 64 changes to the lowest. Another learned potential relaxed 144 more starts. DFT relaxed 4 of the proposed structures.", "known_errors": ["Against 9 binding energies of H, O and small molecules on Ru, Rh and Ir, derived from measurements, the mean absolute error was 0.33 eV (29% of the mean size) in rev-vdW-DF2, 0.49 (43%) in r²SCAN+rVV10, 0.33 (29%) in optB88-vdW and 0.29 (25%) in RPBE. In rev-vdW-DF2, all of them were too strong. RPBE's error is mostly that of NH₃ and two alkanes, which it binds too weakly or not at all. In rev-vdW-DF2, 7 differences between them of over 0.2 eV (0.61 on average) were 25% off, and 100% had the right sign. So rev-vdW-DF2 missed our pass mark (0.2 eV and 25%, with differences under 50% off and 85% right in sign). Trends between faces are barely tested. No measured case had a halogen, a precursor or a large ligand, or was on Mo or a compound.", "In all 26 whole reactions that were checked against tabulated enthalpies (of metal halides, carbonyls and RuO₄), all four methods put the way from the gaseous precursor to the film too far uphill, by a mean 1.6 to 1.9 eV a molecule (47% to 57% of the mean size). Their spread doesn't show this error, and how it's shared among the steps is unknown.", "A random 75 early fragments were searched again, about three times as hard and from another seed. In rev-vdW-DF2 that found a state over 0.1 eV lower (3% of a mean formation energy) in 6 of them, by at most 0.8 eV. The larger ones among them had had about 50 to 65 starts on PET-MAD, where later ones have 112."], "first_starts_that_became_something_else_on_PET-MAD": {"MoO* + F*": 1, "MoF* + O*": 1}, "adsorption_energy_eV": {"reaction": "MoOF(g) → MoOF*", "unpaired_electrons_in_the_gas": 3, "rev-vdW-DF2": -6.59, "r²SCAN+rVV10": -6.7, "optB88-vdW": -6.46, "RPBE": -5.28, "range": "1.42 eV, 23% of their mean size (0.24 eV without RPBE)", "signs": "agree"}, "formation_energy_eV": {"reaction": "Mo(solid) + HF(g) + H2O(g) → MoOF* + 1.5 H2(g)", "rev-vdW-DF2": -3.05, "r²SCAN+rVV10": -3.31, "optB88-vdW": -3.22, "RPBE": -2.44, "range": "0.87 eV, 29% of their mean size (0.26 eV without RPBE)", "signs": "agree"}, "desorption": {"about": "Whole, by detailed balance with an ideal gas, assuming that every collision sticks with no barrier, on 15 sites a nm². It may react sooner. The adsorbate's atoms vibrate harmonically on a rigid slab, with imaginary modes and those under 50 cm⁻¹ raised to that, which understates the entropy of what is loosely bound.", "°C": [200, 300, 400], "rev-vdW-DF2_zero_point_change_on_adsorbing_eV": 0.04, "free_energy_of_adsorption_at_10_Pa_eV": {"rev-vdW-DF2": [-5.12, -4.82, -4.53], "r²SCAN+rVV10": [-5.23, -4.93, -4.64], "optB88-vdW": [-4.99, -4.69, -4.4], "RPBE": [-3.81, -3.51, -3.22]}, "log10_rate_constant_per_s": {"rev-vdW-DF2": [-50.7, -38.6, -30.2], "r²SCAN+rVV10": [-51.9, -39.6, -31.0], "optB88-vdW": [-49.3, -37.5, -29.2], "RPBE": [-36.7, -27.1, -20.3], "range": [15.2, 12.5, 10.7], "range_without_RPBE": [2.6, 2.1, 1.8]}}, "in_rev-vdW-DF2": {"bonded": "Mo to 7 Mo; F to 1 Mo; O to 2 Mo", "bonds_to_the_slab_Å": {"Mo1–Mo(s)": [2.52, 2.63, 2.81, 2.83, 3.04, 3.08, 3.16], "F2–Mo(s)": [2.15], "O3–Mo(s)": [2.07, 2.13]}, "own_bonds_Å": {"Mo1–F2": 2.05, "Mo1–O3": 1.95}, "bader_charge_e": -1.13, "bader_charges_e": {"Mo1": 0.66, "F2": -0.71, "O3": -1.08}, "work_function_eV": {"clean": 4.27, "with_it": 4.42}, "d_band_centre_of_the_bonded_atoms_when_clean_eV": -0.17, "largest_move_of_a_slab_atom_Å": 0.15, "wavenumbers_cm-1": "101 127 147 188 253 279 385 451 538", "poses_and_their_eV_above_it_on_the_structures_mesh": [["Mo to 7 Mo; F to 1 Mo; O to 2 Mo", 0.0], ["Mo to 7 Mo; F to 1 Mo; O to 1 Mo", 0.14], ["Mo to 7 Mo; F to 1 Mo; O to 2 Mo", 0.32]], "structure_Å": "Mo1 0.00 0.00 0.98; F2 1.74 -0.15 2.04; O3 -1.89 -0.43 1.24; Mo(s) 0.07 -0.11 -1.53; Mo(s) -2.57 0.40 -0.59; Mo(s) 1.76 1.87 -0.72; Mo(s) 0.89 -2.54 -0.67; Mo(s) -1.65 -2.10 0.04; Mo(s) -0.71 2.36 0.07; Mo(s) 2.61 -0.57 0.12"}, "run_times": ["a search for a fragment's poses with the learned potential PET-MAD (87 atoms): 467 s on 16 vCPUs (Intel Xeon).", "relaxations with a learned potential, and not DFT (87 atoms): 23 s on one shared H100.", "rev-vdW-DF2 relaxation of a slab, 5 runs (84 to 87 atoms): 71 to 558 s each on 16 vCPUs (AMD EPYC, Intel Xeon).", "rev-vdW-DF2 single point on a slab, with a search for lower electronic states, 3 runs (84 to 87 atoms): 55 to 929 s each on 16 vCPUs (AMD EPYC, Intel Xeon).", "r²SCAN+rVV10 single point on a slab, with a search for lower electronic states, 2 runs (84 to 87 atoms): 183 to 499 s each on 16 vCPUs (AMD EPYC, Intel Xeon).", "optB88-vdW single point on a slab, with a search for lower electronic states, 2 runs (84 to 87 atoms): 81 to 83 s each on 16 vCPUs (AMD EPYC, Intel Xeon).", "RPBE single point on a slab, with a search for lower electronic states, 2 runs (84 to 87 atoms): 104 to 168 s each on 16 vCPUs (AMD EPYC, Intel Xeon).", "rev-vdW-DF2 force constants of an adsorbate by finite differences in the DFT code (87 atoms): 685 s on 16 vCPUs (Intel Xeon)."]}